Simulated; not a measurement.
{"formula": "Tl6PoO12", "space_group": "R-3", "property": "electric field gradients and quadrupole couplings", "method": {"name": "r²SCAN", "program": "dft", "known_error": "In our tests on 74 crystals, 83 quadrupole couplings of various elements lay typically 10% from the measured ones, and within 25% four times in five, though small ones can be far off."}, "notes": ["The gradients are for atoms at rest. Vzz is the tensor's principal value of largest size. A coupling is the size of eQVzz/h, for the isotope's tabulated quadrupole moment Q (Stone, IAEA, INDC(NDS)-0833, 2021). A site's number counts its element's sites in the structure's order.", "Spin–orbit coupling is left out, which can move the gradients at and beside Tl and Po. In our tests it moved some heavy elements' by next to nothing, and Bi's in Bi₂Se₃ by over half.", "We haven't compared a gradient at Tl and Po with measurement, so the known error doesn't cover it.", "The remaining notes are on the crystal's structure and ground state.", "Nearly all the compounds of Po from which the hull is built are copies of like elements' compounds, so a missing competing phase is likelier than usual."], "caution": "Some of these results are doubtful; see the notes after them.", "values": {"sites": {"Tl": {"Vzz_1e21_V_per_m2": -27.0, "asymmetry": 0.41}, "Po": {"Vzz_1e21_V_per_m2": 4.66, "asymmetry": 0.0}, "O1": {"Vzz_1e21_V_per_m2": 5.28, "asymmetry": 0.99, "isotope": "17O", "quadrupole_coupling_size_MHz": 3.27, "highest_NQR_line_MHz": 0.866}, "O2": {"Vzz_1e21_V_per_m2": 10.6, "asymmetry": 0.44, "Vzz_axis": "towards a neighbouring Po", "isotope": "17O", "quadrupole_coupling_size_MHz": 6.58, "highest_NQR_line_MHz": 1.91}}}, "structure": {"cell": {"a": 9.834, "c": 9.528}, "sites": [["Tl", "18f", 0.0403, 0.2549, 0.6476], ["Po", "3a", 0, 0, 0], ["O", "18f", 0.0218, 0.222, 0.3972], ["O", "18f", 0.0343, 0.1906, 0.8845]], "relaxed_in": "r²SCAN", "starting_structure": "a guess, made by putting other elements into another crystal's structure, with its cell estimated from like compounds, by learned potentials and a fit to DFT's volumes"}, "ground_state": {"method": "r²SCAN", "program": "dft", "energy_above_hull_meV_per_atom": 13, "magnetic_order": "none"}, "notes_on_the_results": {"notes": ["By Löwdin's projections, O1's p orbital along the axis of Vzz holds 1.54 electrons, and the two across it 1.67 each on average; O2's p orbital along the axis of Vzz holds 1.46 electrons, and the two across it 1.75 each on average. These counts move charge from anions to cations, so they compare only between sites with like neighbours, and to about 0.03 electron. In our tests such counts followed large changes of a gradient, but not always those of about 10%.", "At Tl and Po, a coarser mesh of k-points may change the gradient by up to a quarter, or by 0.04 × 10²¹ V/m² where it is small.", "Where the asymmetry is near 1, Vzz's sign and axis say little.", "The remaining notes are on the crystal's structure and ground state.", "The ground state's bands, in r²SCAN, touch or overlap only slightly, and that functional can close a real gap."]}, "run_times": {"this_property": ["r²SCAN single point with electric field gradients, 2 runs (19 atoms): 13 s (325 k-points) and 22 s (800 k-points) on 16 vCPUs (Intel Xeon).", "r²SCAN single point (19 atoms, 325 k-points): 37 s on 16 vCPUs (Intel Xeon).", "Together these used 19 vCPU-minutes."]}}